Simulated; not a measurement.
{"material": "amorphous Zn₅₂Ga₂₄Al₁₇Zr₇ oxide", "family": "amorphous oxide semiconductors", "design": {"base": "Zn", "second": "Al", "second_percent": 17, "third": "Ga", "third_percent": 24, "fourth": "Zr", "fourth_percent": 7}, "nominal_atomic_percent": {"Al": 7.47, "Ga": 10.55, "O": 56.04, "Zn": 22.86, "Zr": 3.08}, "method": "One cell of this glass, which learned potentials quenched from the melt and DFT then relaxed. One cell's values scatter about the glass's. Springs kept the hot anions from pairing. So fast a quench leaves more disorder than a real glass has, and the composition may really crystallise or unmix. VASP then calculated the cells in r²SCAN+rVV10 at one k-point, without spin. A learned potential proposes how the ions follow a strain or a field, and directions in which it slides are pinned. That can leave one cell's modulus a fifth too high. The moduli are Voigt's averages, an upper bound. Neighbours are counted within 1.32 times the cation's usual distance to its three nearest anions, and their means are over the cations. The mean bond length averages each kind of bond's median. The formation energy is from the elements' crystals and molecules, with no correction. The electrons' responses are plain r²SCAN's. The spectrum is of independent electrons on a finer mesh, with the empty bands raised by HSE06's shift. Tauc's line is fitted where α is 30,000 to 200,000 per cm, and no gap is given where it ends well below the cells' lowest transitions. The index is at 633 nm, from ε∞ in a finite field, with that spectrum's dispersion.", "check_against_measurements": {"summary": "Against measurements on dense films and bulk glasses of oxides and oxynitrides, this method's mean error, and its root-mean-square error in a change, were: density 1% low and 5% (45 cases); Young's modulus 18% low and 21% (29 cases); index 1% high and 3% (34 cases); dielectric constant κ 3% low and 37% (76 cases); Tauc gap 13% low and 23% (31 cases, and 1 with no value). Over amorphous materials of all sorts, they were 1% high and 2% for 50 bond lengths, and 1% high and 13% for 53 coordination numbers. No formation energy or thermal conductivity was compared.", "properties": {"density": {"bar": "met", "least_change_taken_as_resolved": "12%"}, "Young's modulus": {"bar": "missed, with an error in a change of 21% (23% among films), against a bar of 11% and 64% for predicting no change", "least_change_taken_as_resolved": "26%"}, "refractive index": {"bar": "missed, with an error in a change of 4.1% among films, against a bar of 3.5% and 19% for predicting no change", "least_change_taken_as_resolved": "7%"}, "dielectric constant κ": {"bar": "missed, with an error in a change of 37% (45% among films), against a bar of 15% and 90% for predicting no change", "least_change_taken_as_resolved": "57%"}, "mean bond length": {"bar": "missed, with an error in a change of 2.7% among films, against a bar of 2% and 22% for predicting no change", "least_change_taken_as_resolved": "4%"}, "mean coordination number": {"bar": "missed, with an error in a change of 13% (15% among films), against a bar of 10% and 69% for predicting no change", "least_change_taken_as_resolved": "17%"}}}, "atoms_in_the_cell": {"Al": 8, "Ga": 10, "O": 56, "Zn": 23, "Zr": 3}, "density_g_per_cm3": 4.965, "youngs_modulus_gpa": 98.365, "mean_coordination": 4.409, "mean_bond_length_angstrom": 1.939, "formation_energy_ev_per_atom": -2.168, "bulk_modulus_gpa": 106.144, "shear_modulus_gpa": 36.552, "failures": [], "structure_from_the_learned_potential": {"cubic_cell_side_angstrom": 10.649, "positions_angstrom": {"Al": [[6.217, 2.538, 9.801], [1.815, 4.97, 1.622], [5.564, 2.793, 5.173], [9.02, 6.661, 5.054], [7.93, 5.737, 2.422], [3.32, 8.49, 7.17], [5.096, 0.563, 7.548], [2.171, 6.363, 9.45]], "Ga": [[7.243, 5.98, 9.883], [2.893, 3.62, 5.655], [5.419, 8.537, 0.639], [8.226, 8.83, 2.013], [4.26, 0.908, 0.892], [0.471, 9.056, 5.9], [9.929, 0.554, 3.532], [8.394, 2.666, 5.012], [0.359, 7.687, 2.965], [0.698, 9.776, 1.204]], "O": [[1.616, 4.97, 5.556], [0.024, 2.383, 8.557], [9.226, 5.518, 3.668], [1.978, 6.465, 0.523], [10.193, 7.928, 4.588], [3.771, 10.102, 7.678], [8.801, 2.792, 0.77], [7.559, 2.269, 8.678], [3.494, 5.124, 9.223], [7.094, 9.29, 0.658], [6.649, 4.578, 2.634], [1.191, 10.46, 7.392], [9.424, 2.372, 3.511], [6.704, 2.064, 3.925], [3.721, 0.834, 2.664], [1.678, 8.957, 2.547], [2.193, 8.219, 5.831], [6.291, 4.261, 10.178], [4.168, 3.33, 4.163], [9.011, 10.64, 9.23], [7.425, 7.39, 2.838], [4.37, 9.904, 0.032], [4.96, 1.955, 8.66], [6.394, 5.589, 7.985], [0.218, 0.72, 1.93], [9.931, 8.635, 7.229], [1.532, 6.251, 3.026], [0.23, 0.054, 5.006], [5.07, 1.258, 5.916], [10.078, 3.121, 5.941], [5.586, 6.878, 10.411], [6.522, 10.104, 7.788], [2.157, 1.97, 5.116], [8.409, 5.801, 0.736], [7.339, 7.077, 5.56], [0.811, 4.029, 0.342], [4.534, 6.253, 4.48], [9.108, 4.692, 8.742], [8.32, 0.985, 5.813], [1.186, 9.567, 10.155], [0.757, 6.025, 8.536], [2.052, 3.165, 7.425], [8.056, 7.434, 9.065], [9.968, 8.423, 1.587], [4.847, 7.531, 6.853], [5.743, 9.468, 4.721], [3.551, 4.567, 1.652], [7.048, 3.825, 5.79], [5.869, 1.825, 0.725], [4.613, 7.99, 2.165], [4.57, 4.052, 6.478], [2.827, 1.43, 10.445], [2.986, 7.733, 8.72], [1.264, 3.615, 2.811], [9.646, 5.761, 6.403], [8.413, 10.228, 3.179]], "Zn": [[4.798, 4.834, 3.074], [7.14, 2.717, 2.043], [2.844, 7.647, 1.744], [3.831, 3.474, 8.283], [10.494, 2.662, 1.776], [6.474, 8.7, 6.456], [7.704, 9.24, 9.462], [9.601, 4.517, 10.62], [0.138, 4.329, 4.265], [10.61, 9.67, 8.718], [2.645, 2.317, 3.175], [4.664, 4.994, 0.231], [4.741, 6.675, 8.675], [2.842, 10.268, 9.437], [8.119, 0.644, 7.616], [5.692, 7.782, 3.714], [4.449, 0.214, 4.277], [9.582, 6.931, 8.049], [9.197, 1.851, 9.791], [2.509, 6.553, 4.8], [7.612, 3.99, 7.753], [1.481, 2.558, 9.852], [7.132, 0.175, 4.476]], "Zr": [[0.808, 1.498, 6.518], [0.141, 4.429, 7.481], [5.817, 5.764, 6.091]]}}, "structure_relaxed_by_dft": {"cubic_cell_side_angstrom": 10.625, "positions_angstrom": {"Al": [[6.205, 2.516, 9.79], [1.812, 4.953, 1.619], [5.561, 2.797, 5.159], [8.998, 6.646, 5.03], [7.907, 5.731, 2.404], [3.31, 8.479, 7.137], [5.106, 0.565, 7.544], [2.15, 6.368, 9.427]], "Ga": [[7.234, 5.964, 9.838], [2.901, 3.6, 5.636], [5.403, 8.514, 0.637], [8.205, 8.816, 2.007], [4.244, 0.888, 0.895], [0.468, 9.031, 5.874], [9.905, 0.564, 3.536], [8.383, 2.664, 5.007], [0.347, 7.651, 2.941], [0.697, 9.76, 1.208]], "O": [[1.624, 4.954, 5.551], [0.021, 2.388, 8.531], [9.208, 5.511, 3.637], [1.952, 6.454, 0.525], [10.159, 7.915, 4.566], [3.783, 10.082, 7.636], [8.774, 2.8, 0.765], [7.539, 2.243, 8.657], [3.473, 5.135, 9.197], [7.066, 9.294, 0.659], [6.63, 4.575, 2.62], [1.207, 10.418, 7.41], [9.401, 2.384, 3.492], [6.693, 2.064, 3.918], [3.715, 0.804, 2.671], [1.67, 8.935, 2.563], [2.19, 8.203, 5.797], [6.28, 4.238, 10.141], [4.165, 3.322, 4.146], [9.016, 10.613, 9.229], [7.394, 7.375, 2.83], [4.354, 9.871, 0.007], [4.942, 1.946, 8.66], [6.377, 5.598, 7.966], [0.23, 0.734, 1.933], [9.882, 8.623, 7.197], [1.518, 6.213, 3.021], [0.238, 0.067, 5.012], [5.082, 1.27, 5.921], [10.085, 3.1, 5.918], [5.57, 6.852, 10.396], [6.525, 10.075, 7.789], [2.203, 1.917, 5.121], [8.394, 5.806, 0.724], [7.33, 7.064, 5.545], [0.809, 4.026, 0.339], [4.522, 6.243, 4.476], [9.066, 4.703, 8.713], [8.305, 0.977, 5.799], [1.198, 9.506, 10.141], [0.739, 6.02, 8.512], [2.051, 3.153, 7.413], [8.022, 7.441, 9.029], [9.943, 8.398, 1.555], [4.826, 7.507, 6.827], [5.701, 9.453, 4.738], [3.543, 4.551, 1.637], [7.042, 3.832, 5.773], [5.863, 1.806, 0.736], [4.595, 7.973, 2.167], [4.578, 4.037, 6.466], [2.8, 1.41, 10.436], [2.961, 7.737, 8.69], [1.272, 3.598, 2.808], [9.639, 5.735, 6.362], [8.393, 10.201, 3.189]], "Zn": [[4.779, 4.833, 3.06], [7.125, 2.71, 2.043], [2.833, 7.642, 1.728], [3.83, 3.48, 8.273], [10.465, 2.668, 1.767], [6.47, 8.669, 6.457], [7.665, 9.245, 9.441], [9.587, 4.525, 10.586], [0.145, 4.332, 4.255], [10.59, 9.602, 8.712], [2.629, 2.283, 3.161], [4.66, 4.99, 0.222], [4.727, 6.685, 8.654], [2.826, 10.229, 9.388], [8.146, 0.617, 7.598], [5.667, 7.781, 3.72], [4.388, 0.231, 4.33], [9.54, 6.91, 8.017], [9.177, 1.842, 9.78], [2.511, 6.539, 4.778], [7.564, 3.966, 7.747], [1.485, 2.559, 9.827], [7.092, 0.172, 4.472]], "Zr": [[0.832, 1.483, 6.529], [0.146, 4.415, 7.459], [5.806, 5.749, 6.07]]}}, "run_times": ["melt and quench on the learned potential PET-MAD-S 1.6 (with VASP's single points, to correct its pressure), 6 runs (98 to 100 atoms): 2,153 to 3,814 s each on 16 vCPUs (AMD EPYC).", "r²SCAN+rVV10 relaxation in VASP, 6 runs (98 to 100 atoms): 590 to 2,438 s each on 16 vCPUs (AMD EPYC).", "r²SCAN response to a field in VASP, 4 runs (98 to 100 atoms): 1,212 to 4,156 s each on 16 vCPUs (AMD EPYC, Intel Xeon).", "r²SCAN+rVV10 force constants in VASP, 4 runs (98 to 100 atoms): 967 to 2,176 s each on 16 vCPUs (AMD EPYC, Intel Xeon).", "r²SCAN+rVV10 elastic constants in VASP, 6 runs (98 to 100 atoms): 1,496 to 3,216 s each on 16 vCPUs (AMD EPYC).", "HSE06 levels in VASP, 4 runs (98 to 100 atoms): 226 to 370 s each on 16 vCPUs (AMD EPYC).", "r²SCAN optical spectrum in VASP, 4 runs (98 to 100 atoms): 1,317 to 1,960 s each on 16 vCPUs (AMD EPYC)."]}